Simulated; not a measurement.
{"series": "β-Hydride elimination from X in TiCl3X, in the gas", "what_changes": "the ligand X", "about": "These values are gathered from the members' own records, and the series may have further members that aren't given here. A pair of members is compared in the methods that have both. The methods disagree on it if two put it in opposite orders, each by more than any stated margin, and it's otherwise too close to tell if one is within that margin. Signs are counted likewise. A percentage is null where the mean size is within the margin. Agreement between methods doesn't show that they're right.", "quantities": [{"quantity": "the reaction's enthalpy at 298 K, in kJ/mol", "methods_and_checks": ["Single points, in Gaussian bases, on PBE0-D3(BJ) structures, with shared vibrational and spin–orbit terms. CCSD(T) is in a triple-zeta basis, with MP2's correction to quadruple zeta. A member may never have been made. The check that follows covers only the members that are marked as within it. On 16 measured enthalpies of reductive elimination (of H2, CH4, SiH4 or a halogen, mostly from groups 13 and 14), ωB97M-V is off by a mean of 11 kJ/mol (3.7%), and passes the marks that were set beforehand."], "members": [{"member": "TiEtCl3 (X = Et)", "ωB97M-V": 146.1, "PBE0-D3(BJ)": 165.2, "r²SCAN-D4": 161.0, "ωB97M(2)": 151.6, "CCSD(T)": 149.3}, {"member": "Ti(nPr)Cl3 (X = nPr, propyl)", "ωB97M-V": 134.4, "PBE0-D3(BJ)": 151.0, "r²SCAN-D4": 146.4, "ωB97M(2)": 141.3, "CCSD(T)": 140.5}, {"member": "Ti(iPr)Cl3 (X = iPr, isopropyl)", "ωB97M-V": 136.3, "PBE0-D3(BJ)": 153.5, "r²SCAN-D4": 148.7, "ωB97M(2)": 143.5, "CCSD(T)": 143.9}, {"member": "Ti(nBu)Cl3 (X = nBu, butyl)", "ωB97M-V": 137.1, "PBE0-D3(BJ)": 153.9, "r²SCAN-D4": 149.4, "ωB97M(2)": 144.5, "CCSD(T)": 144.0}, {"member": "Ti(iBu)Cl3 (X = iBu, isobutyl)", "ωB97M-V": 125.3, "PBE0-D3(BJ)": 139.4, "r²SCAN-D4": 134.3, "ωB97M(2)": 133.0, "CCSD(T)": 133.0}, {"member": "Ti(tBu)Cl3 (X = tBu, tert-butyl)", "ωB97M-V": 130.1, "PBE0-D3(BJ)": 145.4, "r²SCAN-D4": 140.3, "ωB97M(2)": 138.7, "CCSD(T)": 140.8}, {"member": "Ti(vinyl)Cl3 (X = vinyl, vinyl)", "ωB97M-V": 186.4, "PBE0-D3(BJ)": 214.0, "r²SCAN-D4": 210.8, "ωB97M(2)": 189.2, "CCSD(T)": 188.1}, {"member": "TiCl3(NHMe) (X = NHMe, methylamido)", "ωB97M-V": 228.6, "PBE0-D3(BJ)": 251.0, "r²SCAN-D4": 252.5, "ωB97M(2)": 242.5, "CCSD(T)": 237.6}, {"member": "TiCl3(NHEt) (X = NHEt, ethylamido)", "ωB97M-V": 211.2, "PBE0-D3(BJ)": 231.2, "r²SCAN-D4": 231.3, "ωB97M(2)": 226.7, "CCSD(T)": 224.5}, {"member": "TiCl3(NHiPr) (X = NHiPr, isopropylamido)", "ωB97M-V": 204.3, "PBE0-D3(BJ)": 222.0, "r²SCAN-D4": 221.7, "ωB97M(2)": 221.2, "CCSD(T)": 220.2}, {"member": "TiCl3(NMe2) (X = NMe2, dimethylamido)", "ωB97M-V": 225.7, "PBE0-D3(BJ)": 247.2, "r²SCAN-D4": 248.0, "ωB97M(2)": 244.4, "CCSD(T)": 240.8}, {"member": "TiCl3(NEtMe) (X = NEtMe, ethylmethylamido)", "ωB97M-V": 208.3, "PBE0-D3(BJ)": 227.3, "r²SCAN-D4": 226.8, "ωB97M(2)": 228.2, "CCSD(T)": 226.8}, {"member": "TiCl3(NEt2) (X = NEt2, diethylamido)", "ωB97M-V": 208.1, "PBE0-D3(BJ)": 227.3, "r²SCAN-D4": 226.1, "ωB97M(2)": 228.3, "CCSD(T)": 227.5}, {"member": "TiCl3(OMe) (X = OMe, methoxo)", "ωB97M-V": 265.6, "PBE0-D3(BJ)": 285.0, "r²SCAN-D4": 291.8, "ωB97M(2)": 280.3, "CCSD(T)": 275.1}, {"member": "TiCl3(OEt) (X = OEt, ethoxo)", "ωB97M-V": 244.3, "PBE0-D3(BJ)": 261.2, "r²SCAN-D4": 266.3, "ωB97M(2)": 261.2, "CCSD(T)": 258.8}, {"member": "TiCl3(OiPr) (X = OiPr, isopropoxo)", "note": "In PBE0-D3(BJ), the saddle keeps 1 stray imaginary mode, of up to 57i cm⁻¹, which pushing the atoms that way didn't remove.", "ωB97M-V": 233.7, "PBE0-D3(BJ)": 248.7, "r²SCAN-D4": 253.4, "ωB97M(2)": 252.7, "CCSD(T)": 251.7}, {"member": "TiCl3(O2CH) (X = O2CH, formato)", "ωB97M-V": 121.0, "PBE0-D3(BJ)": 130.8, "r²SCAN-D4": 139.0, "ωB97M(2)": 131.7, "CCSD(T)": 132.9}], "agreement": {"margin": 4.0, "all methods": {"on_each_member's_sign": {"agree": 17, "disagree": 0}, "on_each_pair's_order": {"agree": 120, "disagree": 1, "too_close_to_tell": 15}}, "PBE0-D3(BJ) against ωB97M-V": {"on_each_member's_sign": {"agree": 17, "disagree": 0}, "on_each_pair's_order": {"agree": 125, "disagree": 0, "too_close_to_tell": 11}, "mean_difference": 18.1, "mean_absolute_difference_as_percent_of_the_mean_size": 9.8, "mean_absolute_difference_in_changes_between_members_as_percent_of_their_mean_size": 7.6}, "r²SCAN-D4 against ωB97M-V": {"on_each_member's_sign": {"agree": 17, "disagree": 0}, "on_each_pair's_order": {"agree": 124, "disagree": 1, "too_close_to_tell": 11}, "mean_difference": 17.7, "mean_absolute_difference_as_percent_of_the_mean_size": 9.6, "mean_absolute_difference_in_changes_between_members_as_percent_of_their_mean_size": 11.0}, "ωB97M(2) against ωB97M-V": {"on_each_member's_sign": {"agree": 17, "disagree": 0}, "on_each_pair's_order": {"agree": 125, "disagree": 0, "too_close_to_tell": 11}, "mean_difference": 12.5, "mean_absolute_difference_as_percent_of_the_mean_size": 6.8, "mean_absolute_difference_in_changes_between_members_as_percent_of_their_mean_size": 11.9}, "CCSD(T) against ωB97M-V": {"on_each_member's_sign": {"agree": 17, "disagree": 0}, "on_each_pair's_order": {"agree": 123, "disagree": 0, "too_close_to_tell": 13}, "mean_difference": 11.1, "mean_absolute_difference_as_percent_of_the_mean_size": 6.0, "mean_absolute_difference_in_changes_between_members_as_percent_of_their_mean_size": 11.2}}}, {"quantity": "the saddle point's enthalpy over the separate reactants at 298 K, in kJ/mol", "methods_and_checks": ["Single points, in Gaussian bases, on PBE0-D3(BJ) structures, with shared vibrational and spin–orbit terms. CCSD(T) is in a triple-zeta basis, with MP2's correction to quadruple zeta. A member may never have been made. The check that follows covers only the members that are marked as within it. A check on 9 measured activation energies (of β-hydride elimination from alkyls of B, Al and Ga, and of the decay of SiH4, Si2H6 and GeH4) missed its marks, as only 5 gave a saddle in PBE0. With ωB97M-V added for such saddles, 9 of the same cases give one, and ωB97M-V is off by a mean of 10 kJ/mol (6.3%), and most on Si2H6, whose saddle lies under its products. Its changes between like molecules are 83% off, and too few are clear for a verdict."], "members": [{"member": "TiEtCl3 (X = Et)", "note": "In enthalpy the saddle lies below the separate products, so parting those takes more than this barrier.", "ωB97M-V": 138.6, "PBE0-D3(BJ)": 145.5, "r²SCAN-D4": 143.4, "ωB97M(2)": 140.2, "CCSD(T)": 138.5}, {"member": "Ti(nPr)Cl3 (X = nPr, propyl)", "note": "In enthalpy the saddle lies below the separate products, so parting those takes more than this barrier.", "ωB97M-V": 123.0, "PBE0-D3(BJ)": 128.0, "r²SCAN-D4": 126.5, "ωB97M(2)": 125.4, "CCSD(T)": 124.6}, {"member": "Ti(iPr)Cl3 (X = iPr, isopropyl)", "note": "In enthalpy the saddle lies below the separate products, so parting those takes more than this barrier.", "ωB97M-V": 133.9, "PBE0-D3(BJ)": 136.3, "r²SCAN-D4": 133.8, "ωB97M(2)": 135.6, "CCSD(T)": 135.4}, {"member": "Ti(nBu)Cl3 (X = nBu, butyl)", "note": "In enthalpy the saddle lies below the separate products, so parting those takes more than this barrier.", "ωB97M-V": 122.5, "PBE0-D3(BJ)": 128.2, "r²SCAN-D4": 127.3, "ωB97M(2)": 125.2, "CCSD(T)": 124.5}, {"member": "Ti(iBu)Cl3 (X = iBu, isobutyl)", "note": "In enthalpy the saddle lies below the separate products, so parting those takes more than this barrier.", "ωB97M-V": 110.2, "PBE0-D3(BJ)": 113.0, "r²SCAN-D4": 111.6, "ωB97M(2)": 112.5, "CCSD(T)": 112.0}, {"member": "Ti(tBu)Cl3 (X = tBu, tert-butyl)", "ωB97M-V": 136.9, "PBE0-D3(BJ)": 136.8, "r²SCAN-D4": 134.9, "ωB97M(2)": 138.9, "CCSD(T)": 139.9}, {"member": "Ti(vinyl)Cl3 (X = vinyl, vinyl)", "note": "PBE0-D3(BJ) gave no saddle here that could be followed down to both sides, so for this barrier the structures and vibrations of the saddle and the reactants are ωB97M-V's. In enthalpy the saddle lies below the separate products, so parting those takes more than this barrier.", "ωB97M-V": 175.1, "PBE0-D3(BJ)": 190.6, "r²SCAN-D4": 189.3, "ωB97M(2)": 177.0, "CCSD(T)": 177.0}, {"member": "TiCl3(NHMe) (X = NHMe, methylamido)", "note": "In enthalpy the saddle lies below the separate products, so parting those takes more than this barrier.", "ωB97M-V": 203.3, "PBE0-D3(BJ)": 215.3, "r²SCAN-D4": 214.3, "ωB97M(2)": 211.9, "CCSD(T)": 207.4}, {"member": "TiCl3(NHEt) (X = NHEt, ethylamido)", "note": "In enthalpy the saddle lies below the separate products, so parting those takes more than this barrier.", "ωB97M-V": 180.0, "PBE0-D3(BJ)": 187.1, "r²SCAN-D4": 185.1, "ωB97M(2)": 189.3, "CCSD(T)": 186.6}, {"member": "TiCl3(NHiPr) (X = NHiPr, isopropylamido)", "note": "In enthalpy the saddle lies below the separate products, so parting those takes more than this barrier.", "ωB97M-V": 167.3, "PBE0-D3(BJ)": 173.1, "r²SCAN-D4": 171.9, "ωB97M(2)": 177.8, "CCSD(T)": 176.1}, {"member": "TiCl3(NMe2) (X = NMe2, dimethylamido)", "note": "In enthalpy the saddle lies below the separate products, so parting those takes more than this barrier.", "ωB97M-V": 208.0, "PBE0-D3(BJ)": 219.1, "r²SCAN-D4": 216.6, "ωB97M(2)": 219.4, "CCSD(T)": 215.3}, {"member": "TiCl3(NEtMe) (X = NEtMe, ethylmethylamido)", "note": "In enthalpy the saddle lies below the separate products, so parting those takes more than this barrier.", "ωB97M-V": 195.9, "PBE0-D3(BJ)": 205.3, "r²SCAN-D4": 203.7, "ωB97M(2)": 208.6, "CCSD(T)": 205.4}, {"member": "TiCl3(NEt2) (X = NEt2, diethylamido)", "note": "In enthalpy the saddle lies below the separate products, so parting those takes more than this barrier.", "ωB97M-V": 189.3, "PBE0-D3(BJ)": 195.7, "r²SCAN-D4": 192.3, "ωB97M(2)": 201.5, "CCSD(T)": 198.5}, {"member": "TiCl3(OMe) (X = OMe, methoxo)", "note": "In enthalpy the saddle lies below the separate products, so parting those takes more than this barrier.", "ωB97M-V": 256.0, "PBE0-D3(BJ)": 270.9, "r²SCAN-D4": 271.2, "ωB97M(2)": 266.7, "CCSD(T)": 262.5}, {"member": "TiCl3(OEt) (X = OEt, ethoxo)", "note": "In enthalpy the saddle lies below the separate products, so parting those takes more than this barrier.", "ωB97M-V": 220.5, "PBE0-D3(BJ)": 231.9, "r²SCAN-D4": 231.0, "ωB97M(2)": 233.6, "CCSD(T)": 231.5}, {"member": "TiCl3(OiPr) (X = OiPr, isopropoxo)", "note": "In enthalpy the saddle lies below the separate products, so parting those takes more than this barrier. In PBE0-D3(BJ), the saddle keeps 1 stray imaginary mode, of up to 57i cm⁻¹, which pushing the atoms that way didn't remove.", "ωB97M-V": 195.4, "PBE0-D3(BJ)": 206.8, "r²SCAN-D4": 206.5, "ωB97M(2)": 212.1, "CCSD(T)": 210.9}, {"member": "TiCl3(O2CH) (X = O2CH, formato)", "ωB97M-V": 149.4, "PBE0-D3(BJ)": 147.1, "r²SCAN-D4": 146.5, "ωB97M(2)": 153.0, "CCSD(T)": 156.8}], "agreement": {"margin": 4.0, "all methods": {"on_each_member's_sign": {"agree": 17, "disagree": 0}, "on_each_pair's_order": {"agree": 124, "disagree": 1, "too_close_to_tell": 11}}, "PBE0-D3(BJ) against ωB97M-V": {"on_each_member's_sign": {"agree": 17, "disagree": 0}, "on_each_pair's_order": {"agree": 129, "disagree": 0, "too_close_to_tell": 7}, "mean_difference": 7.38, "mean_absolute_difference_as_percent_of_the_mean_size": 4.5, "mean_absolute_difference_in_changes_between_members_as_percent_of_their_mean_size": 12.4}, "r²SCAN-D4 against ωB97M-V": {"on_each_member's_sign": {"agree": 17, "disagree": 0}, "on_each_pair's_order": {"agree": 128, "disagree": 1, "too_close_to_tell": 7}, "mean_difference": 5.92, "mean_absolute_difference_as_percent_of_the_mean_size": 3.8, "mean_absolute_difference_in_changes_between_members_as_percent_of_their_mean_size": 13.3}, "ωB97M(2) against ωB97M-V": {"on_each_member's_sign": {"agree": 17, "disagree": 0}, "on_each_pair's_order": {"agree": 129, "disagree": 0, "too_close_to_tell": 7}, "mean_difference": 7.26, "mean_absolute_difference_as_percent_of_the_mean_size": 4.2, "mean_absolute_difference_in_changes_between_members_as_percent_of_their_mean_size": 12.4}, "CCSD(T) against ωB97M-V": {"on_each_member's_sign": {"agree": 17, "disagree": 0}, "on_each_pair's_order": {"agree": 128, "disagree": 0, "too_close_to_tell": 8}, "mean_difference": 5.74, "mean_absolute_difference_as_percent_of_the_mean_size": 3.4, "mean_absolute_difference_in_changes_between_members_as_percent_of_their_mean_size": 10.3}}}]}